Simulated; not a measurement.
{"formula": "MnAlW2O8", "space_group": "Pc", "property": "effective masses", "method": {"name": "r²SCAN+U without spin–orbit coupling or phonons, as the bare bands' conductivity masses, averaged over each edge's carriers at 300 K", "program": "The DFT code and BoltzTraP2 26.3.1"}, "notes": ["A carrier's mass is the harmonic mean over directions.", "The distance to the next band is the least at one k-point, among the states within 0.1 eV of the edge.", "Spin–orbit coupling on its heavy atoms can change the masses markedly.", "The moments are held in their order, which a real crystal may have lost at 300 K. Another order, even of nearly the same energy, can halve or double a heavy mass.", "Values are capped at 50 mₑ. A heavier mass is only rough, and the interpolation's noise can make it far too light.", "These masses can depend strongly on the U, and with the same U two codes differed by a quarter in one of our tests. Real carriers in such a crystal may hop as small polarons, which are left out.", "The remaining notes are on the crystal's structure and ground state.", "The gap in r²SCAN+U may be too narrow, but a U on Mo or W can also open a gap in a crystal that is really a metal.", "The magnetic orders were compared without spin–orbit coupling, which is strong on W, and can change which is lowest.", "r²SCAN+U can choose the wrong magnetic order, or give one to a crystal that really has none."], "caution": "Some of these results are doubtful; see the notes after them.", "values": {"electron_mass_mₑ": 5.3, "electron_masses_by_direction_mₑ": {"at 14° from the normal to the ab plane": 4.5, "along b": 5.0, "at 14° from a": 7.0}, "electron_density_of_states_mass_mₑ": 4.1, "effective_density_of_conduction_states_at_300_K_per_cm3": 2.1e+20, "distance_to_the_next_conduction_band_of_its_spin_eV": 0.02, "hole_mass_mₑ": 30, "hole_masses_by_direction_mₑ": {"at 30° from [101]": 21, "along b": 25, "at 12° from [10−1]": "over 50"}, "hole_density_of_states_mass_mₑ": 20, "effective_density_of_valence_states_at_300_K_per_cm3": 2.2e+21, "distance_to_the_next_valence_band_of_its_spin_eV": 0.0}, "structure": {"cell": {"a": 5.025, "b": 5.576, "c": 10.366, "beta": 117.93}, "sites": [["Mn", "2a", 0, 0.154, 0], ["Al", "2a", 0.4984, 0.1654, 0.5011], ["W", "2a", 0.2422, 0.3247, 0.7468], ["W", "2a", 0.7425, 0.3337, 0.2504], ["O", "2a", 0.18, 0.3817, 0.3576], ["O", "2a", 0.2572, 0.1042, 0.8785], ["O", "2a", 0.2841, 0.1396, 0.6025], ["O", "2a", 0.325, 0.39, 0.1391], ["O", "2a", 0.6905, 0.3798, 0.8511], ["O", "2a", 0.7023, 0.1459, 0.3844], ["O", "2a", 0.7521, 0.1069, 0.1235], ["O", "2a", 0.7977, 0.3865, 0.6263]], "relaxed_in": "r²SCAN+U (U = 1.7 eV on Mn and 3 eV on W)", "starting_structure": "a calculated one from the Materials Project"}, "ground_state": {"method": "r²SCAN+U", "program": "dft", "energy_above_hull_meV_per_atom": 66, "magnetic_order": "antiferromagnetic"}, "notes_on_the_results": {"notes": ["Holes: 21.0 mₑ at 30° from [101], 25.1 along b and 85 at 12° from [10−1], with a harmonic mean of 30.2. Their density-of-states mass, with all bands and valleys, is 19.8 mₑ. Two bands of one spin meet at the edge, to within 5 meV.", "The magnetic cell is twice as large as the crystal's primitive cell. That folds the bands, so the next band can be the same one, brought from another wavevector.", "The remaining notes are on the crystal's structure and ground state.", "The ground state's band edges weren't searched for again with spin–orbit coupling, so its gap with that may be too wide."], "on_the_method": {"known_error": "We have no test on magnets or on bands as narrow as its electrons' and holes', whose masses depend strongly on the functional and the U, and whose real carriers often hop as small polarons."}}, "run_times": {"this_property": ["r²SCAN+U single point with band energies, 5 runs (48 atoms, 105 k-points, spin-polarised): from 92 s (bands at 39 k-points) to 10 min (bands at 320 k-points) on 16 vCPUs (AMD EPYC), summing to 32 min.", "BoltzTraP2, band interpolation and Boltzmann transport (48 atoms, 28 bands, 455 irreducible k-points): 8 s on 4 vCPUs (AMD EPYC).", "Together these used 8.6 vCPU-hours."]}}